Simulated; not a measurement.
{"formula": "Cr3Ga", "space_group": "Pm-3n", "property": "relaxed structure and ground state", "method": {"name": "BEEF-vdW", "program": "VASP 6.6.1", "in_general": "The crystal is relaxed with density functional theory in VASP, a plane-wave PAW code, using BEEF-vdW, a nonlocal van der Waals functional that was trained on molecules, solids and surfaces, with spin. DFT starts from a learned potential's guess (PET-MAD or PET-OMat) where that lies near the starting structure, and from the starting structure too where the guess goes far. A few collinear magnetic orders are tried wherever a moment survives, and the relaxation keeps the starting symmetry unless such an order lowers it. All this is at 0 K, for perfectly ordered crystals, without zero-point energy, spin–orbit coupling or a Hubbard U. VASP gives the energies, forces and stresses, and our own optimiser moves the atoms and the cell, with the stress corrected for the finite cutoff."}, "values": {"volume_Å3_per_atom": 12.2, "density_g_per_cm3": 7.68, "formation_energy_eV_per_atom": 0.0, "band_gap_eV": 0.0, "magnetic_order": "none"}, "structure": {"cell": {"a": 4.604}, "sites": [["Cr", "6c", 0.25, 0, 0.5], ["Ga", "2a", 0, 0, 0]], "relaxed_in": "BEEF-vdW", "starting_structure": "a measured one from the Crystallography Open Database", "before_relaxation": {"space_group": "Pm-3n", "cell": {"a": 4.652}, "sites": [["Cr", "6c", 0.25, 0, 0.5], ["Ga", "2a", 0, 0, 0]]}}, "measured": ["Measured at an unlisted temperature: a = 4.652 Å (Girgis, Journal of the Less-Common Metals 65, 1, 1979; COD 1524415). The relaxed volume is 3.1% smaller."], "notes_on_the_results": {"notes": ["Relaxed Cr₃Ga: space group Pm-3n, 8 atoms in the primitive cell, 12.20 Å³ per atom, 7.68 g/cm³", "Neighbours: Cr has 10 Cr (2 at 2.30 and 8 at 2.82 Å) and 4 Ga at 2.57 Å. Ga has 12 Cr at 2.57 Å [icosahedron]. The shortest Ga–Ga distance is 3.99 Å.", "Formation energy: 0.000 eV per atom, from antiferromagnetic bcc Cr (space group Im-3m) and α-Ga (space group Cmce).", "Magnetism: no moments.", "No state is clearly lower than this one, of those found from 17 collinear starts. On the structure relaxed from parallel spins, rougher runs with fewer k-points give the states these energies in meV per magnetic atom, by the share of Cr–Cr pairs that are opposed: no moments, 0; all at 2.30 Å, +1.6; all at 2.30 Å (0.3 μB on only 1/3 of the Cr), +2.3. The atoms that count as magnetic here are 1/3 of the Cr.", "Band gap (BEEF-vdW): none, so it is a metal. The density of states at the Fermi level, averaged over about 0.1 eV, is 0.73 per eV per atom."]}, "run_times": {"this_calculation": ["VASP, BEEF-vdW single point, 12 runs (8 atoms): from 36 s (256 k-points, light settings) to 6.2 min (256 k-points, spin-polarised, light settings) on 16 vCPUs (AMD EPYC), summing to 31 min.", "VASP, BEEF-vdW single point, 9 runs (16 atoms, spin-polarised): from 4.8 min to 29 min (both of those: 128 k-points, light settings) on 32 vCPUs, summing to 97 min.", "The learned potential PET-OMat, finite-difference Hessian to precondition DFT's relaxation, 6 runs: from 7 s to 8 s (both of those: 8 atoms) on 4 vCPUs (Intel Xeon), summing to 45 s.", "VASP, BEEF-vdW relaxation, 4 runs (8 atoms, 256 k-points): from 89 s (2 steps) to 31 min (spin-polarised, 7 steps) on 16 vCPUs (AMD EPYC), summing to 57 min.", "VASP, BEEF-vdW relaxation, 2 runs (16 atoms, 90 k-points, spin-polarised, 6 steps): 23 to 44 min each on 32 vCPUs.", "VASP, BEEF-vdW single point with band energies (8 atoms, 500 k-points, bands at 55 k-points): 96 s on 16 vCPUs (AMD EPYC).", "Together these used 111 vCPU-hours."]}}